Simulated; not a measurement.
{"material": "amorphous SiO₂/largely crystalline HfO₂ with an oxide layer of 50% Ce and 50% Dy", "family": "dipole layers between amorphous silica and largely crystalline hafnia", "design": {"dopant": "Ce", "codopant": "Dy", "share": 50}, "added_cations_1e14_per_cm2": {"Ce": 3.63, "Dy": 3.63}, "method": "Learned potentials made this structure. NEP89 quenched the two films, and PET-MAD relaxed them, and then, with every mass set to 25 u, melted the middle of the stack at 5000 K, held it at 3200 K for 4.5 ps, cooled it to 1400 K in 9 ps and then to 100 K, and relaxed it. r²SCAN in our DFT code at 500 eV (PAW, Γ point, dipole correction) then relaxed it for up to 12 steps, towards 0.12 eV/Å. Atoms tagged 0 stayed where the potentials put them, and those tagged 2 moved as one body. The undoped stacks' and crystalline oxides' values were calculated beforehand in our DFT code, with the same PAW files. A threshold shift is the vacuum step of a blank, which is the same stack with a layer of HfO₂, less this stack's. The learned potential is poor for open 4f shells, so it melted Y in place of Dy, and only the DFT relaxation tells the two apart. There Dy is trivalent, with its 4f electrons held in the core, so their levels are left out of the gap.", "check_against_measurements": "This method missed its check: for six elements, differences between mean shifts were 0.32 V off, where 0.25 was allowed and predicting no change gives 0.44. That supports a large change's direction, and not its size. The other quantities are unchecked. No measured shift was compared for Ce. Measured with Dy alone, in other stacks: about −0.25 V from a 1 nm cap, of which an unknown share reached the interface (Van Elshocht et al., Journal of Vacuum Science and Technology B 27, 209, 2009).", "limits": "There is no silicon channel, gate metal or fixed charge, and the layer was put at the interface by hand. The potentials have no explicit long-range electrostatics. PET-MAD's energies favour large dipoles more than r²SCAN's do, so it probably exaggerates differences between layers. The slab's free faces can set its gap. The melt's height is fixed by an assumed volume for each oxide, which the added thickness mostly repeats.", "note": "This is one small glass. Its step scatters from glass to glass by 0.6 to 1.2 V, depending on the layer, so only the mean of many is a prediction. A state's shares are as our DFT code divides it among the atoms, and another division would give other shares.", "caution": "Some of these results are doubtful; see the notes after them.", "zero_of_the_shifts": "The blank only adds HfO₂ to HfO₂, which should shift nothing, yet its vacuum step lies 0.26 ± 0.05 V from that of the stack with no layer, for an unknown cause. So the zero of these shifts is unsure by about that much, and those from the blank were mostly more negative than the measured ones.", "threshold_shift_of_all_cells_V": {"mean": -0.493, "standard_error": 0.064, "cells": 121, "mean_from_the_stack_with_no_layer": -0.224}, "r2SCAN": {"vacuum_step_hafnia_less_silica_eV": -0.907, "slab_gap_eV": 1.307, "highest_filled_state_shares": {"Si": 0.0, "O": 0.95, "Hf": 0.04, "Dy": 0.0, "Ce": 0.0}, "lowest_empty_state_shares": {"Si": 0.0, "O": 0.04, "Hf": 0.0, "Dy": 0.0, "Ce": 0.96}, "threshold_shift_V": -0.253, "largest_force_left_eV_per_angstrom": 0.3, "dopants": {"Ce": {"effective_coordination_number": 4.44, "oxygen_bond_angstrom": 2.191, "share_of_its_oxygens_on_Si": 0.59, "share_of_its_oxygens_on_Hf": 0.41}, "Dy": {"effective_coordination_number": 5.92, "oxygen_bond_angstrom": 2.283, "share_of_its_oxygens_on_Si": 0.57, "share_of_its_oxygens_on_Hf": 0.57}}, "Si_O_Si_bridges": 37, "oxygens_on_one_Si": 22, "O_O_bonds": 0}, "structure_from_the_learned_potentials": {"cell_angstrom": [10.5, 10.5, 30.0], "elements": "Si Si O O Si O Si O Si Si O O O O O O Si O O Si O O Si O O O O O Si O O O O Si O O Si Si O O Si O Si Si O O Si Si O O O O O O Si O O O O O O O Si O O Si O Si Si O O Si O O O O O O Hf O Hf O O O Hf O O O O O O O Hf O O Hf O O O Hf O Hf Hf Hf Hf O Hf O Hf Hf O Hf O O O O O Hf O O Hf Hf O O Hf Hf O O O O O O O O O Hf Hf O O O Hf O Hf Hf O O O O Dy Dy Ce O O O Dy Dy O O O Ce Ce O Ce O O O", "tags": "0101000011100001110111100100111111100110000111000101011000111001111011102221111221112111112212221111212212212112212121122121211112111222112111121111111111111111111111", "positions_angstrom": [[4.026, 0.804, 6.374], [8.289, 8.174, 10.941], [7.85, 9.579, 5.528], [7.273, 7.163, 10.206], [6.425, 9.243, 6.286], [7.815, 1.216, 8.742], [9.622, 6.257, 6.204], [5.628, 2.714, 9.022], [3.825, 4.544, 12.255], [1.79, 9.883, 11.178], [0.584, 0.398, 11.609], [0.784, 2.546, 5.683], [5.471, 4.987, 5.735], [0.204, 5.222, 5.503], [9.85, 6.064, 7.822], [5.552, 5.243, 9.897], [6.532, 1.621, 9.775], [1.862, 9.774, 9.563], [6.724, 6.075, 7.796], [6.981, 5.784, 9.404], [0.189, 4.229, 9.917], [9.524, 2.823, 11.726], [8.156, 3.686, 11.347], [9.876, 7.841, 5.856], [8.093, 5.905, 5.694], [5.083, 8.613, 11.773], [2.8, 4.302, 5.623], [1.184, 4.244, 7.696], [3.648, 4.924, 16.596], [1.403, 8.654, 15.322], [1.281, 6.482, 9.5], [2.142, 1.905, 9.623], [2.376, 1.912, 13.715], [4.671, 4.019, 9.352], [4.847, 3.775, 13.229], [3.598, 0.368, 7.908], [8.024, 10.09, 8.652], [0.681, 7.108, 10.897], [4.88, 6.738, 19.479], [4.524, 2.376, 6.218], [1.084, 0.961, 5.987], [5.212, 10.276, 5.902], [9.383, 9.387, 6.098], [8.764, 9.543, 18.115], [8.169, 9.67, 10.205], [3.238, 10.453, 11.642], [1.238, 4.073, 6.084], [2.177, 0.593, 8.696], [4.113, 4.438, 7.875], [3.681, 3.86, 10.692], [6.049, 7.687, 5.887], [9.085, 0.895, 14.121], [2.629, 0.649, 5.506], [2.511, 1.413, 17.878], [4.858, 10.228, 11.67], [6.734, 9.429, 7.888], [9.28, 9.691, 7.703], [1.032, 0.646, 7.574], [8.02, 4.621, 9.972], [5.624, 0.381, 10.334], [1.562, 8.324, 11.627], [10.432, 10.447, 5.405], [4.257, 4.004, 6.318], [4.126, 6.12, 12.061], [9.763, 7.765, 10.482], [4.704, 7.43, 12.856], [3.534, 7.849, 13.876], [0.467, 5.274, 8.716], [10.473, 8.389, 15.96], [5.927, 4.288, 19.206], [9.645, 7.918, 14.639], [6.55, 6.152, 6.201], [5.522, 9.815, 23.783], [7.987, 8.396, 22.44], [2.972, 9.939, 23.896], [5.443, 0.488, 12.948], [7.634, 4.458, 12.634], [0.081, 1.108, 21.78], [1.398, 6.294, 18.402], [10.495, 9.967, 23.939], [9.823, 1.392, 23.586], [7.828, 0.382, 17.755], [0.333, 8.254, 21.971], [8.445, 5.102, 18.135], [9.59, 4.73, 23.453], [2.461, 6.422, 20.214], [4.471, 10.427, 16.015], [10.493, 7.087, 16.957], [4.17, 2.795, 20.329], [0.154, 4.776, 21.793], [3.083, 6.596, 23.824], [8.011, 4.544, 22.269], [3.493, 0.995, 19.443], [0.587, 3.055, 23.733], [8.456, 6.422, 23.914], [6.743, 10.0, 22.213], [2.322, 10.026, 20.292], [2.481, 7.999, 18.153], [5.362, 5.073, 21.788], [7.614, 8.046, 14.484], [5.551, 1.34, 21.977], [3.574, 8.266, 19.88], [4.226, 8.279, 23.334], [1.916, 3.051, 22.207], [5.969, 9.882, 17.328], [2.739, 8.306, 21.92], [1.628, 10.002, 22.29], [0.582, 4.577, 17.532], [4.278, 1.092, 23.587], [9.191, 1.104, 20.168], [5.244, 5.098, 16.428], [9.648, 8.071, 23.491], [0.396, 6.482, 23.795], [5.26, 8.54, 21.585], [2.817, 4.844, 21.98], [6.275, 2.374, 15.167], [5.804, 1.783, 24.595], [9.466, 5.28, 16.367], [7.304, 0.443, 20.42], [8.674, 3.002, 24.295], [6.952, 6.371, 22.397], [6.178, 2.388, 19.903], [8.062, 0.912, 22.865], [3.171, 3.518, 15.865], [4.346, 4.98, 23.488], [4.179, 4.905, 20.018], [7.586, 6.389, 20.458], [9.856, 1.868, 18.446], [10.414, 6.241, 19.652], [3.502, 3.056, 23.658], [9.613, 9.782, 19.445], [0.424, 2.287, 16.043], [8.469, 3.704, 15.604], [5.575, 6.808, 23.771], [2.756, 1.188, 22.066], [1.71, 6.506, 22.226], [1.511, 3.339, 14.791], [4.56, 9.726, 18.948], [6.034, 4.335, 24.275], [1.514, 2.851, 20.134], [1.073, 2.72, 18.165], [8.118, 8.664, 12.466], [8.925, 5.023, 20.085], [6.864, 2.849, 23.355], [2.764, 6.135, 15.971], [7.261, 2.268, 11.085], [2.316, 4.396, 12.876], [3.133, 4.818, 18.177], [3.434, 8.377, 16.118], [6.548, 6.411, 18.081], [4.422, 1.556, 14.56], [7.627, 8.423, 18.113], [6.052, 6.986, 13.66], [5.37, 8.0, 16.97], [1.466, 6.744, 13.888], [8.941, 0.616, 12.097], [5.421, 1.397, 18.447], [8.197, 2.933, 20.27], [7.121, 9.595, 15.487], [1.219, 2.943, 11.22], [6.608, 4.481, 14.588], [7.78, 6.331, 15.678], [8.753, 1.526, 15.979], [0.489, 6.094, 12.089], [9.782, 9.597, 16.795], [0.354, 5.027, 14.803]]}, "structure_after_r2SCAN": {"cell_angstrom": [10.5, 10.5, 30.0], "elements": "Si Si O O Si O Si O Si Si O O O O O O Si O O Si O O Si O O O O O Si O O O O Si O O Si Si O O Si O Si Si O O Si Si O O O O O O Si O O O O O O O Si O O Si O Si Si O O Si O O O O O O Hf O Hf O O O Hf O O O O O O O Hf O O Hf O O O Hf O Hf Hf Hf Hf O Hf O Hf Hf O Hf O O O O O Hf O O Hf Hf O O Hf Hf O O O O O O O O O Hf Hf O O O Hf O Hf Hf O O O O Dy Dy Ce O O O Dy Dy O O O Ce Ce O Ce O O O", "tags": "0101000011100001110111100100111111100110000111000101011000111001111011102221111221112111112212221111212212212112212121122121211112111222112111121111111111111111111111", "positions_angstrom": [[4.026, 0.804, 6.374], [8.414, 8.145, 10.901], [7.85, 9.579, 5.528], [7.431, 7.076, 10.21], [6.425, 9.243, 6.286], [7.815, 1.216, 8.742], [9.622, 6.257, 6.204], [5.628, 2.714, 9.022], [4.096, 4.637, 12.224], [1.899, 9.828, 11.157], [0.65, 0.247, 11.583], [0.784, 2.546, 5.683], [5.471, 4.987, 5.735], [0.204, 5.222, 5.503], [9.85, 6.064, 7.822], [5.634, 5.212, 9.862], [6.552, 1.643, 9.761], [1.95, 9.741, 9.544], [6.724, 6.075, 7.796], [7.055, 5.744, 9.36], [0.148, 4.287, 9.926], [9.597, 2.729, 11.561], [8.282, 3.645, 11.195], [9.876, 7.841, 5.856], [8.093, 5.905, 5.694], [5.34, 8.642, 11.668], [2.8, 4.302, 5.623], [1.184, 4.244, 7.696], [3.985, 4.894, 16.381], [1.755, 8.701, 15.127], [1.374, 6.474, 9.402], [2.177, 1.891, 9.634], [1.967, 2.326, 13.125], [4.705, 4.028, 9.334], [5.116, 3.766, 13.123], [3.598, 0.368, 7.908], [8.024, 10.09, 8.652], [0.799, 7.081, 10.808], [5.23, 6.736, 19.19], [4.524, 2.376, 6.218], [1.084, 0.961, 5.987], [5.212, 10.276, 5.902], [9.383, 9.387, 6.098], [9.162, 9.555, 17.957], [8.211, 9.635, 10.185], [3.344, 10.382, 11.67], [1.238, 4.073, 6.084], [2.177, 0.593, 8.696], [4.113, 4.438, 7.875], [3.741, 3.92, 10.711], [6.049, 7.687, 5.887], [9.404, 0.873, 14.004], [2.629, 0.649, 5.506], [2.896, 1.409, 17.612], [4.968, 10.224, 11.61], [6.734, 9.429, 7.888], [9.28, 9.691, 7.703], [1.032, 0.646, 7.574], [8.07, 4.521, 9.803], [5.655, 0.39, 10.271], [1.726, 8.242, 11.583], [10.432, 10.447, 5.405], [4.257, 4.004, 6.318], [4.574, 6.141, 11.923], [9.901, 7.798, 10.438], [5.036, 7.448, 12.747], [3.839, 7.845, 13.734], [0.467, 5.274, 8.716], [10.828, 8.444, 15.773], [6.288, 4.293, 18.948], [9.925, 8.01, 14.495], [6.55, 6.152, 6.201], [5.905, 9.83, 23.518], [8.37, 8.411, 22.176], [3.355, 9.954, 23.631], [5.579, 0.494, 12.877], [7.884, 4.537, 12.465], [0.465, 1.15, 21.513], [1.806, 6.283, 18.103], [10.878, 9.982, 23.674], [10.206, 1.407, 23.322], [8.239, 0.411, 17.638], [0.717, 8.255, 21.706], [8.785, 5.034, 17.93], [9.973, 4.745, 23.189], [2.832, 6.43, 19.945], [4.82, 10.435, 15.828], [10.848, 7.121, 16.742], [4.554, 2.792, 20.072], [0.527, 4.792, 21.524], [3.466, 6.611, 23.559], [8.394, 4.559, 22.005], [3.854, 0.994, 19.195], [0.97, 3.07, 23.468], [8.839, 6.437, 23.649], [7.126, 10.015, 21.948], [2.689, 10.035, 20.024], [2.849, 8.012, 17.908], [5.747, 5.085, 21.521], [7.892, 8.125, 14.438], [5.934, 1.355, 21.713], [3.935, 8.267, 19.64], [4.609, 8.293, 23.07], [2.299, 3.066, 21.942], [6.383, 9.908, 17.151], [3.122, 8.32, 21.656], [2.011, 10.017, 22.025], [0.993, 4.565, 17.159], [4.661, 1.107, 23.322], [9.554, 1.128, 19.932], [5.568, 5.124, 16.211], [10.032, 8.086, 23.226], [0.779, 6.497, 23.53], [5.634, 8.554, 21.313], [3.2, 4.858, 21.715], [6.558, 2.383, 15.05], [6.187, 1.797, 24.33], [9.764, 5.333, 16.2], [7.661, 0.455, 20.166], [9.057, 3.017, 24.03], [7.335, 6.385, 22.132], [6.539, 2.389, 19.644], [8.445, 0.927, 22.6], [3.504, 3.51, 15.612], [4.729, 4.994, 23.224], [4.551, 4.906, 19.777], [7.974, 6.399, 20.19], [10.262, 1.891, 18.222], [10.807, 6.143, 19.324], [3.886, 3.071, 23.393], [10.011, 9.783, 19.284], [0.781, 2.293, 15.816], [8.778, 3.75, 15.378], [5.958, 6.823, 23.506], [3.139, 1.202, 21.801], [2.093, 6.521, 21.961], [1.725, 3.584, 14.643], [4.907, 9.722, 18.673], [6.418, 4.35, 24.01], [1.913, 2.882, 19.864], [1.48, 2.744, 17.916], [8.293, 8.653, 12.426], [9.303, 5.007, 19.874], [7.247, 2.864, 23.091], [3.058, 6.119, 15.848], [7.276, 2.296, 11.065], [2.696, 4.786, 13.021], [3.477, 4.733, 17.952], [3.811, 8.375, 15.936], [6.933, 6.408, 17.866], [4.783, 1.598, 14.539], [8.016, 8.444, 17.911], [6.362, 7.036, 13.595], [5.828, 8.029, 16.651], [1.76, 6.819, 13.656], [9.081, 0.583, 11.996], [5.793, 1.39, 18.179], [8.562, 2.94, 20.033], [7.498, 9.774, 15.345], [1.332, 3.047, 11.227], [6.936, 4.546, 14.418], [8.079, 6.359, 15.559], [9.159, 1.544, 15.835], [0.641, 6.022, 11.963], [10.174, 9.651, 16.64], [0.541, 5.152, 14.57]]}, "notes_on_the_results": {"known_limit": "Where our DFT code holds a lanthanide's 4f shell in the core, it uses pslibrary's PAW files with an added f projector. That projector was set by agreement with VASP, so a repeat in VASP isn't wholly independent. "}, "run_times": ["melt and quench of 2 cells with the learned potential PET-MAD, 64 runs (166 atoms): 2,069 to 6,482 s each on 4 vCPUs (AMD EPYC, Intel Xeon).", "r²SCAN relaxation in our DFT code, 128 runs (166 atoms): 449 to 12,205 s each on 16 vCPUs (AMD EPYC, Intel Xeon).", "HSE06 single point in our DFT code, 3 runs (166 atoms): 586 to 864 s each on 16 vCPUs (AMD EPYC, Intel Xeon)."]}